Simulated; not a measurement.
{"formula": "K3Na2SnAs3", "space_group": "Cmce", "property": "effective masses", "method": {"name": "r²SCAN+rVV10 without spin–orbit coupling or phonons, as the bare bands' conductivity masses, averaged over each edge's carriers at 300 K", "program": "The DFT code and BoltzTraP2 26.3.1", "known_error": "In our tests against HSE06 with spin–orbit coupling, r²SCAN's mean masses were 8% off for the electrons of 12 semiconductors and 13% off for the holes of nine, which were mostly too light."}, "notes": ["A carrier's mass is the harmonic mean over directions.", "The distance to the next band is the least at one k-point, among the states within 0.1 eV of the edge.", "Spin–orbit coupling on its heavy atoms can change the masses markedly.", "Coordinates of k are in the reciprocal axes of the conventional cell."], "caution": "The crystal's structure or ground state is in some doubt; see the notes after the results.", "structure": {"cell": {"a": 20.29, "b": 6.748, "c": 15.292}, "sites": [["K", "8f", 0, 0.2362, 0.1781], ["K", "16g", 0.167, 0.2305, 0.8251], ["Na", "8d", 0.0814, 0, 0], ["Na", "8d", 0.2451, 0, 0], ["Sn", "8d", 0.4109, 0, 0], ["As", "8f", 0, 0.2069, 0.4045], ["As", "16g", 0.1594, 0.2237, 0.6062]], "relaxed_in": "r²SCAN+rVV10", "starting_structure": "a measured one from the Crystallography Open Database"}, "values": {"electron_mass_mₑ": 0.2, "electron_masses_by_direction_mₑ": {"along a": 0.18, "along b": 0.2, "along c": 0.22}, "electron_density_of_states_mass_mₑ": 0.19, "effective_density_of_conduction_states_at_300_K_per_cm3": 2.1e+18, "conduction_bottom_at": "Γ", "distance_to_the_next_conduction_band_eV": 0.32, "hole_mass_mₑ": 2.2, "hole_masses_by_direction_mₑ": {"along a": 1.4, "along b": 1.9, "along c": 5.6}, "hole_density_of_states_mass_mₑ": 3.5, "effective_density_of_valence_states_at_300_K_per_cm3": 1.7e+20, "valence_top_at": "zone-boundary point k = (1, 0, 0)", "distance_to_the_next_valence_band_eV": 0.0}, "ground_state": {"method": "r²SCAN+rVV10", "program": "dft", "energy_above_hull_meV_per_atom": 0, "magnetic_order": "none"}, "notes_on_the_results": {"notes": ["The valence band comes within 0.02 eV of its top at Γ too.", "The remaining notes are on the crystal's structure and ground state.", "At its size, the gap in r²SCAN+rVV10 is typically 20 to 40% too narrow, by our tests, and can be under half the real one."]}, "run_times": {"this_property": ["r²SCAN+rVV10 single point with band energies, 6 runs (36 atoms, 12 k-points): from 10 s (bands at 17 k-points) to 5.7 min (bands at 320 k-points) on 16 vCPUs, summing to 13 min.", "BoltzTraP2, band interpolation and Boltzmann transport (36 atoms, 15 bands, 430 irreducible k-points): 7 s on 4 vCPUs (AMD EPYC).", "Together these used 3.4 vCPU-hours."]}}